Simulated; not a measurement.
{"material": "amorphous SiO₂/largely crystalline HfO₂ with an oxide layer of 75% Ge and 25% Po", "family": "dipole layers between amorphous silica and largely crystalline hafnia", "design": {"dopant": "Po", "codopant": "Ge", "share": 75}, "added_cations_1e14_per_cm2": {"Ge": 5.44, "Po": 1.81}, "method": "Learned potentials made this structure. NEP89 quenched the two films, and PET-MAD relaxed them, and then, with every mass set to 25 u, melted the middle of the stack at 5000 K, held it at 3200 K for 4.5 ps, cooled it to 1400 K in 9 ps and then to 100 K, and relaxed it. r²SCAN at 500 eV (PAW, Γ point, dipole correction) then relaxed it for up to 12 steps, towards 0.12 eV/Å. Atoms tagged 0 stayed where the potentials put them, and those tagged 2 moved as one body. The undoped stacks' and crystalline oxides' values were calculated beforehand in the DFT code, with the same PAW files. A threshold shift is the vacuum step of a blank, which is the same stack with a layer of HfO₂, less this stack's.", "check_against_measurements": "This method missed its check: for six elements, differences between mean shifts were 0.32 V off, where 0.25 was allowed and predicting no change gives 0.44. That supports a large change's direction, and not its size. The other quantities are unchecked. No measured shift was compared for Ge. No measured shift was compared for Po.", "limits": "There is no silicon channel, gate metal or fixed charge, and the layer was put at the interface by hand. The potentials have no explicit long-range electrostatics. PET-MAD's energies favour large dipoles more than r²SCAN's do, so it probably exaggerates differences between layers. The slab's free faces can set its gap. The melt's height is fixed by an assumed volume for each oxide, which the added thickness mostly repeats.", "note": "This is one small glass. Its step scatters from glass to glass by 0.6 to 1.2 V, depending on the layer, so only the mean of many is a prediction. A state's shares are as the DFT code divides it among the atoms, and another division would give other shares.", "zero_of_the_shifts": "The blank only adds HfO₂ to HfO₂, which should shift nothing, yet its vacuum step lies 0.26 ± 0.05 V from that of the stack with no layer, for an unknown cause. So the zero of these shifts is unsure by about that much, and those from the blank were mostly more negative than the measured ones.", "threshold_shift_of_all_cells_V": {"mean": -0.609, "standard_error": 0.074, "cells": 126, "mean_from_the_stack_with_no_layer": -0.348}, "r2SCAN": {"vacuum_step_hafnia_less_silica_eV": -0.078, "slab_gap_eV": 2.28, "highest_filled_state_shares": {"O": 0.95, "Si": 0.0, "Hf": 0.05, "Ge": 0.0, "Po": 0.0}, "lowest_empty_state_shares": {"O": 0.47, "Si": 0.0, "Hf": 0.07, "Ge": 0.0, "Po": 0.45}, "threshold_shift_V": -1.51, "largest_force_left_eV_per_angstrom": 0.102, "dopants": {"Ge": {"effective_coordination_number": 3.96, "oxygen_bond_angstrom": 1.761, "share_of_its_oxygens_on_Si": 0.18, "share_of_its_oxygens_on_Hf": 0.68}, "Po": {"effective_coordination_number": 3.4, "oxygen_bond_angstrom": 2.062, "share_of_its_oxygens_on_Si": 0.14, "share_of_its_oxygens_on_Hf": 0.71}}, "Si_O_Si_bridges": 45, "oxygens_on_one_Si": 6, "O_O_bonds": 0}, "structure_from_the_learned_potentials": {"cell_angstrom": [10.5, 10.5, 30.0], "elements": "O Si O O Si O O O O O O O Si Si O O Si Si O O Si O O O O O O Si Si O Si Si O Si Si Si O Si O O O Si Si O O O O O Si Si O O Si Si O O O O O O Si O O O O Si O O O O Si O O O O Hf O O Hf O O O O O O O Hf O O O O O O Hf O O O O Hf O O O Hf Hf O O Hf Hf O O O O O O O O Hf O Hf O Hf Hf O Hf O Hf O Hf O Hf Hf O Hf O O Hf O Hf Hf O O Hf O Hf O O O O Ge O Ge O O Ge Po Ge O O Po O O O O O O Ge O Ge", "tags": "111010100010011100000100100111111011000101011111000100100001010010110010122222112211112221212122112212111122211111121222122221212111212122211211111111111111111111111111", "positions_angstrom": [[2.705, 6.136, 10.106], [9.748, 9.994, 14.704], [9.299, 0.173, 11.8], [10.174, 3.996, 5.5], [6.32, 2.059, 12.16], [6.128, 1.006, 5.977], [6.034, 1.933, 10.563], [4.032, 7.667, 8.601], [0.287, 7.834, 7.815], [8.171, 8.088, 8.165], [5.42, 0.853, 12.812], [9.475, 1.37, 5.891], [5.433, 10.312, 6.872], [3.116, 4.589, 9.78], [9.513, 8.835, 10.158], [0.039, 2.497, 12.096], [9.619, 8.668, 8.565], [2.504, 10.096, 7.133], [2.319, 4.42, 5.878], [2.261, 8.677, 6.331], [0.765, 8.012, 6.271], [6.979, 6.806, 10.262], [1.303, 0.606, 6.76], [10.314, 9.224, 5.66], [5.694, 3.473, 12.745], [5.412, 8.695, 6.554], [7.575, 3.194, 5.801], [3.416, 7.61, 10.138], [3.828, 0.841, 12.397], [4.348, 4.295, 10.798], [6.321, 7.791, 11.371], [9.369, 1.52, 12.643], [10.148, 3.725, 9.972], [4.936, 7.294, 7.297], [4.118, 3.793, 12.33], [0.726, 2.636, 10.619], [6.409, 2.52, 8.104], [6.594, 1.3, 9.165], [6.242, 6.45, 7.744], [2.053, 3.496, 10.324], [8.523, 5.543, 8.723], [8.429, 9.961, 10.685], [10.264, 0.127, 6.544], [8.018, 0.693, 9.701], [7.053, 9.236, 11.191], [3.34, 2.382, 12.554], [4.569, 6.422, 14.977], [2.829, 10.33, 13.135], [9.132, 2.937, 6.208], [0.816, 5.0, 6.132], [6.099, 10.469, 8.355], [2.327, 8.71, 10.738], [6.217, 2.586, 6.479], [9.75, 4.507, 8.597], [4.718, 7.797, 11.137], [9.269, 3.171, 7.812], [0.504, 5.069, 7.73], [4.152, 6.164, 6.42], [0.719, 6.55, 5.567], [3.658, 0.46, 10.825], [3.755, 4.588, 6.651], [3.337, 4.905, 13.172], [2.544, 9.824, 8.725], [3.454, 4.271, 8.214], [1.155, 1.034, 10.265], [7.463, 6.754, 8.737], [1.322, 9.787, 20.105], [7.881, 2.213, 12.563], [3.888, 0.28, 6.731], [4.923, 3.544, 6.152], [2.305, 10.31, 10.221], [9.679, 10.195, 8.007], [1.072, 8.251, 17.55], [2.829, 2.55, 22.48], [0.103, 2.541, 22.675], [4.233, 7.791, 22.97], [2.861, 0.793, 24.431], [8.113, 0.793, 24.432], [1.79, 6.363, 17.473], [6.988, 0.835, 20.584], [0.097, 6.038, 22.679], [8.107, 4.292, 24.446], [1.587, 2.302, 19.36], [6.542, 7.746, 16.529], [0.991, 6.605, 19.546], [8.482, 4.828, 17.943], [9.48, 4.288, 22.971], [2.857, 4.29, 24.441], [0.422, 0.786, 24.49], [7.578, 5.285, 14.987], [2.82, 6.036, 22.483], [8.541, 9.727, 18.95], [8.07, 6.036, 22.485], [8.473, 5.992, 20.012], [8.08, 2.552, 22.485], [0.104, 9.536, 22.672], [6.46, 3.082, 19.62], [5.575, 9.422, 19.618], [1.571, 2.541, 24.063], [8.11, 7.789, 24.436], [9.724, 0.976, 20.819], [5.668, 7.796, 24.5], [10.275, 8.592, 19.076], [8.569, 0.74, 17.376], [3.539, 10.375, 18.407], [9.213, 4.273, 20.788], [4.233, 4.292, 22.97], [6.822, 2.544, 24.067], [5.35, 9.54, 22.679], [9.715, 6.909, 15.653], [3.59, 7.225, 17.52], [9.084, 7.855, 20.779], [6.683, 0.926, 17.706], [4.048, 4.53, 20.828], [9.319, 2.316, 18.758], [0.418, 7.789, 24.495], [2.506, 2.981, 17.511], [5.673, 0.792, 24.493], [9.485, 7.787, 22.968], [5.666, 4.292, 24.499], [7.31, 9.412, 20.458], [4.239, 0.794, 22.967], [2.858, 7.789, 24.438], [6.817, 6.041, 24.071], [5.354, 2.545, 22.678], [2.164, 10.03, 17.036], [5.346, 6.044, 22.684], [3.434, 9.48, 20.322], [2.827, 9.539, 22.482], [5.209, 4.556, 19.107], [8.044, 6.448, 16.653], [3.309, 3.956, 15.959], [1.57, 9.536, 24.063], [8.786, 9.906, 15.964], [8.079, 9.539, 22.483], [5.334, 1.102, 19.143], [0.416, 4.288, 24.497], [9.49, 0.788, 22.965], [6.82, 9.541, 24.065], [4.168, 0.756, 20.875], [0.18, 0.109, 18.088], [1.566, 6.036, 24.067], [6.598, 5.886, 19.904], [8.177, 2.496, 20.42], [2.09, 1.401, 16.503], [9.446, 8.781, 13.67], [3.244, 9.127, 15.583], [0.819, 9.806, 15.161], [0.587, 0.939, 19.667], [9.691, 0.998, 14.106], [2.201, 9.124, 14.22], [1.791, 6.106, 15.482], [1.448, 7.734, 13.461], [3.224, 5.302, 14.878], [7.744, 5.346, 13.048], [10.312, 7.278, 14.048], [3.939, 7.736, 20.935], [9.676, 6.055, 12.94], [2.025, 5.027, 20.577], [2.908, 4.967, 18.665], [9.069, 2.432, 16.281], [5.73, 5.41, 17.368], [8.978, 7.187, 18.343], [4.303, 2.722, 18.392], [0.716, 4.259, 17.419], [5.04, 6.862, 16.614], [6.724, 7.125, 12.804], [9.601, 3.563, 17.465]]}, "structure_after_r2SCAN": {"cell_angstrom": [10.5, 10.5, 30.0], "elements": "O Si O O Si O O O O O O O Si Si O O Si Si O O Si O O O O O O Si Si O Si Si O Si Si Si O Si O O O Si Si O O O O O Si Si O O Si Si O O O O O O Si O O O O Si O O O O Si O O O O Hf O O Hf O O O O O O O Hf O O O O O O Hf O O O O Hf O O O Hf Hf O O Hf Hf O O O O O O O O Hf O Hf O Hf Hf O Hf O Hf O Hf O Hf Hf O Hf O O Hf O Hf Hf O O Hf O Hf O O O O Ge O Ge O O Ge Po Ge O O Po O O O O O O Ge O Ge", "tags": "111010100010011100000100100111111011000101011111000100100001010010110010122222112211112221212122112212111122211111121222122221212111212122211211111111111111111111111111", "positions_angstrom": [[2.659, 6.16, 10.073], [9.943, 10.374, 15.036], [9.268, 0.12, 11.924], [10.174, 3.996, 5.5], [6.365, 2.164, 12.117], [6.128, 1.006, 5.977], [6.04, 2.007, 10.526], [4.032, 7.667, 8.601], [0.287, 7.834, 7.815], [8.171, 8.088, 8.165], [5.465, 0.972, 12.782], [9.475, 1.37, 5.891], [5.433, 10.312, 6.872], [3.108, 4.606, 9.799], [9.521, 8.86, 10.161], [0.073, 2.449, 12.071], [9.619, 8.668, 8.565], [2.504, 10.096, 7.133], [2.319, 4.42, 5.878], [2.261, 8.677, 6.331], [0.765, 8.012, 6.271], [7.002, 6.8, 10.266], [1.303, 0.606, 6.76], [10.314, 9.224, 5.66], [5.812, 3.591, 12.715], [5.412, 8.695, 6.554], [7.575, 3.194, 5.801], [3.434, 7.607, 10.15], [3.864, 0.99, 12.428], [4.286, 4.441, 10.911], [6.348, 7.747, 11.404], [9.376, 1.532, 12.671], [10.167, 3.727, 9.966], [4.936, 7.294, 7.297], [4.221, 3.951, 12.467], [0.739, 2.619, 10.594], [6.409, 2.52, 8.104], [6.594, 1.3, 9.165], [6.242, 6.45, 7.744], [2.075, 3.462, 10.288], [8.523, 5.543, 8.723], [8.429, 9.954, 10.743], [10.264, 0.127, 6.544], [8.005, 0.682, 9.751], [7.059, 9.206, 11.221], [3.41, 2.544, 12.617], [5.054, 6.594, 15.282], [2.927, 10.486, 13.237], [9.132, 2.937, 6.208], [0.816, 5.0, 6.132], [6.099, 10.469, 8.355], [2.383, 8.74, 10.76], [6.217, 2.586, 6.479], [9.75, 4.507, 8.597], [4.743, 7.743, 11.147], [9.269, 3.171, 7.812], [0.504, 5.069, 7.73], [4.152, 6.164, 6.42], [0.719, 6.55, 5.567], [3.622, 0.562, 10.869], [3.755, 4.588, 6.651], [3.651, 5.03, 13.505], [2.544, 9.824, 8.725], [3.454, 4.271, 8.214], [1.139, 1.014, 10.232], [7.463, 6.754, 8.737], [1.835, 10.144, 20.556], [7.93, 2.267, 12.483], [3.888, 0.28, 6.731], [4.923, 3.544, 6.152], [2.326, 10.33, 10.229], [9.679, 10.195, 8.007], [1.522, 8.62, 17.884], [3.4, 2.98, 22.969], [0.674, 2.971, 23.164], [4.804, 8.221, 23.459], [3.432, 1.223, 24.92], [8.683, 1.223, 24.92], [2.29, 6.744, 17.822], [7.555, 1.264, 21.085], [0.668, 6.468, 23.168], [8.678, 4.722, 24.935], [2.134, 2.641, 19.807], [6.99, 8.076, 16.851], [1.557, 7.078, 19.959], [8.978, 5.13, 18.352], [10.05, 4.718, 23.459], [3.428, 4.72, 24.93], [0.993, 1.216, 24.979], [7.846, 5.712, 15.374], [3.391, 6.466, 22.972], [9.076, 10.116, 19.417], [8.641, 6.466, 22.974], [8.999, 6.419, 20.53], [8.65, 2.982, 22.974], [0.674, 9.966, 23.16], [6.989, 3.487, 20.134], [6.123, 9.859, 20.137], [2.141, 2.971, 24.551], [8.68, 8.219, 24.924], [10.273, 1.385, 21.291], [6.239, 8.226, 24.989], [10.804, 8.948, 19.491], [9.088, 1.11, 17.848], [4.026, 10.689, 18.842], [9.766, 4.7, 21.261], [4.804, 4.722, 23.459], [7.392, 2.974, 24.556], [5.92, 9.97, 23.167], [10.121, 7.125, 16.072], [4.077, 7.606, 17.76], [9.627, 8.273, 21.245], [7.224, 1.37, 18.21], [4.634, 4.977, 21.29], [9.857, 2.705, 19.22], [0.989, 8.219, 24.984], [3.041, 3.348, 17.99], [6.244, 1.222, 24.982], [10.056, 8.217, 23.456], [6.236, 4.722, 24.988], [7.866, 9.849, 20.961], [4.809, 1.224, 23.455], [3.428, 8.219, 24.926], [7.388, 6.471, 24.559], [5.925, 2.975, 23.166], [2.659, 10.408, 17.459], [5.917, 6.474, 23.173], [3.966, 9.888, 20.79], [3.398, 9.969, 22.971], [5.759, 4.955, 19.565], [8.457, 6.752, 17.14], [3.84, 4.213, 16.356], [2.14, 9.966, 24.551], [9.117, 10.335, 16.386], [8.65, 9.969, 22.972], [5.901, 1.545, 19.663], [0.986, 4.718, 24.985], [10.06, 1.218, 23.454], [7.39, 9.971, 24.553], [4.705, 1.17, 21.348], [0.705, 0.467, 18.53], [2.136, 6.466, 24.555], [7.138, 6.295, 20.335], [8.742, 2.923, 20.903], [2.579, 1.776, 16.982], [9.592, 9.07, 14.139], [3.505, 9.552, 15.83], [1.043, 10.342, 15.409], [1.12, 1.294, 20.12], [9.642, 1.236, 14.211], [2.362, 9.504, 14.555], [2.3, 6.35, 15.865], [1.626, 8.047, 13.903], [3.678, 5.498, 15.219], [7.977, 5.583, 13.461], [10.498, 7.593, 14.438], [4.424, 8.12, 21.389], [9.813, 6.434, 13.277], [2.662, 5.591, 21.018], [3.477, 5.411, 19.082], [9.697, 2.75, 16.71], [6.271, 5.784, 17.784], [9.461, 7.536, 18.791], [4.846, 3.126, 18.864], [1.262, 4.638, 17.917], [5.521, 7.141, 16.897], [6.769, 7.117, 12.848], [10.154, 3.913, 17.9]]}, "run_times": ["melt and quench of 2 cells with the learned potential PET-MAD, 64 runs (168 atoms): 3,401 to 5,595 s each on 4 vCPUs (AMD EPYC, Intel Xeon).", "r²SCAN relaxation, 128 runs (168 atoms): 415 to 2,333 s each on 16 vCPUs (AMD EPYC, Intel Xeon).", "HSE06 single point, 4 runs (168 atoms): 967 to 1,011 s each on 16 vCPUs (AMD EPYC)."]}